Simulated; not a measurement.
{"formula": "Sr2SI2", "space_group": "R-3m", "property": "relaxed structure and formation energy", "method": {"name": "r²SCAN+rVV10", "program": "our DFT code", "known_error": "On layered crystals in our tests, it missed measured formation enthalpies by 0.08 eV per atom and volumes by 1.9% on average. Its competing phases and elements may have used any of our builds. Put on one zero, their energies agreed within 0.13 meV per atom in nine of ten, but about one magnetic run in fifty ended in another state."}, "notes": ["The values with spin–orbit coupling rest on a further run, with no atom moved. All the others leave it out. In our tests on six compounds, our DFT code and VASP differed by 0.01 eV per atom on average in the coupling's effect on the formation energy.", "The hull is built from a list of measured and predicted phases of these elements, in the same method. Most of those were relaxed by a learned potential and then loosely by DFT, which in a few left the potential's cell as it was.", "Our list of phases has no other structure of this formula, so none was compared.", "The gap in r²SCAN+rVV10 is typically 20 to 30% too narrow, by our tests.", "With spin–orbit coupling a gap in r²SCAN+rVV10 is usually too narrow, so it needn't be nearer the real one than the gap without."], "structure": {"cell": {"a": 4.46, "c": 32.003}, "sites": [["Sr", "6c", 0, 0, 0.3857], ["S", "3a", 0, 0, 0], ["I", "6c", 0, 0, 0.2199]], "relaxed_in": "r²SCAN+rVV10", "before_relaxation": {"source": "a calculated one from the Alexandria database", "space_group": "R-3m", "cell": {"a": 4.515, "c": 34.482}, "sites": [["Sr", "6c", 0, 0, 0.3822], ["S", "3a", 0, 0, 0], ["I", "6c", 0, 0, 0.2276]]}}, "values": {"formation_energy_eV_per_atom": -2.12, "energy_above_hull_meV_per_atom": 42, "cohesive_energy_eV_per_atom": 4.09, "band_gap_eV": 3.32, "gap_is_direct": false, "least_direct_gap_eV": 3.79, "density_g_per_cm3": 4.17, "volume_Å3_per_atom": 36.76, "magnetic_order": "none", "formation_energy_with_spin_orbit_eV_per_atom": -2.109, "band_gap_with_spin_orbit_eV": 3.07, "least_direct_gap_with_spin_orbit_eV": 3.52, "dimensions_of_bonding": 2, "is_polar": false, "nearest_neighbours_Å": {"Sr–S": 3.07, "Sr–I": 3.23}, "neighbours": {"Sr": "3 S at 3.07 Å and 3 I at 3.23 Å [SrS₃I₃ octahedron]", "S": "6 Sr at 3.07 Å", "I": "3 Sr at 3.23 Å"}, "lowest_mixture_of_other_formulas": [{"formula": "SrI2", "space_group": "Pnma", "share_of_atoms": 0.6, "formation_energy_eV_per_atom": -1.944, "structure_is_from": "the Materials Project"}, {"formula": "SrS", "space_group": "Fm-3m", "share_of_atoms": 0.4, "formation_energy_eV_per_atom": -2.489, "structure_is_from": "the Materials Project"}], "energy_above_that_mixture_meV_per_atom": 42}, "notes_on_the_results": {"notes": ["DFT reaches this structure both by itself and after a learned potential has taken the relaxation's first steps. No distortion of lower symmetry was looked for, except any that an order of spins or orbitals brings, so the crystal may be unstable against one.", "Through its 3 S and 3 I, Sr shares edges with 9 Sr, and corners with 3 Sr (Sr–S–Sr 180°).", "The strongest bonds, judged by their lengths, form layers, and the shortest contact between those is I–I at 4.27 Å.", "The formation energy is relative to fcc Sr (ferromagnetic in r²SCAN+rVV10, unlike the real metal; the moments lower that metal by about 8 meV per Sr atom), orthorhombic S₈ and solid I₂.", "No moments survive from a start with parallel spins.", "The band gap is indirect, from Γ to the zone-boundary point k = (0.5, 0, 0.5). The least direct gap lies at the zone-boundary point k = (0.5, 0, 0.5). Here k is in the reciprocal axes of the conventional cell."]}, "run_times": {"relaxation_and_ground_state": ["The learned potential PET-MAD, first guess at the structure, which DFT may not use (5 atoms): 8 s on 4 vCPUs (AMD EPYC).", "Our DFT code, r²SCAN+rVV10 single point, 3 runs (5 atoms): from 5 s (49 k-points) to 7 s (50 k-points, spin-polarised) on 4 vCPUs (Intel Xeon), summing to 19 s.", "Our DFT code, r²SCAN+rVV10 relaxation, 3 runs (5 atoms): from 9 s (49 k-points, 5 steps) to 12 s (50 k-points, 7 steps) on 4 vCPUs (Intel Xeon), summing to 31 s.", "Our DFT code, r²SCAN+rVV10 relaxation (5 atoms, 338 k-points, 3 steps): 7 s on 16 vCPUs (Intel Xeon).", "Our DFT code, r²SCAN+rVV10 single point with band energies, 2 runs (5 atoms, 50 k-points): 9 s (bands at 49 k-points) and 9 s (bands at 28 k-points) on 4 vCPUs (Intel Xeon).", "Our DFT code, r²SCAN+rVV10+SOC single point with band energies (5 atoms, 49 k-points, bands at 9 k-points): 12 s on 4 vCPUs (Intel Xeon).", "Our DFT code, r²SCAN+rVV10+SOC single point with band energies (5 atoms, 49 k-points, with a search for the band edges over many further k-points): 9 s on 16 vCPUs (Intel Xeon).", "Together these used 10 vCPU-minutes."]}}